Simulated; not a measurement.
{"formula": "TlY(SeO4)2", "space_group": "C2/m", "property": "orbital make-up of the electronic states", "method": {"name": "r²SCAN, with Löwdin's projections of the states", "program": "our DFT code", "known_error": "In our tests on 61 crystals, our DFT code and VASP agreed within 0.05 eV on a centre and 1 point on a share nine times in ten, but another choice of orbitals often changes a share by 10 to 60% of itself, and typically moves a centre by 0.1 eV, or by 0.3 for an early metal's d and 0.7 for a metal's p."}, "notes": ["Our DFT code projects the states on free atoms' orbitals, made orthogonal by Löwdin's method, and our own script averages over energy, so counts and shares are approximate.", "A shell's centre is the mean energy of the middle 80% of its filled states, over all its element's atoms, and its marks are the means around their 10% and 90% points. Its count includes its share of the bonds, so a formally empty shell has one too.", "What a shell has below the lowest energy that is counted, as in the 2s bands of N, O and F, is left out, so its count can be short.", "Energies are from the valence-band top, and states are counted down to −12 eV, or −17 for Tl 6s. A shell may have gaps between its marks, so its centre is a mean and needn't be a level. Weight in a distant band can pull a mark far out, and the centre too.", "The shares of the highest filled and the lowest empty state are means over any states that are degenerate with them. Those within 0.3 eV can differ, since a flatter band nearby can outweigh that state.", "The rest of the states lies in shells that aren't named, such as most elements' outer s, or in no orbital, as between the atoms. Most metals' empty p shells aren't projected on, so their neighbours' counts and shares take in part of that weight.", "The d shell of Y is wide enough to take in part of the neighbours' states, so its weight in the filled states can be too high.", "These states are calculated without spin–orbit coupling, which would split Se 4p and Tl 6p.", "The remaining notes are on the crystal's structure and ground state.", "The gap in r²SCAN is typically 20 to 30% too narrow, by our tests."], "values": {"filled_shells": {"Tl 6s": {"electrons_per_atom": 2.0, "centre_eV": -1.7, "lower_mark_eV": -3.4, "upper_mark_eV": -0.1}, "Tl 6p": {"electrons_per_atom": 0.4, "centre_eV": -2.42, "lower_mark_eV": -6.1, "upper_mark_eV": -1.0}, "Y 4d": {"electrons_per_atom": 1.1, "centre_eV": -3.35, "lower_mark_eV": -7.4, "upper_mark_eV": -1.0}, "Se 4p": {"electrons_per_atom": 1.4, "centre_eV": -5.36, "lower_mark_eV": -5.9, "upper_mark_eV": -3.7}, "O 2p": {"electrons_per_atom": 4.9, "centre_eV": -2.19, "lower_mark_eV": -5.8, "upper_mark_eV": -0.5}}, "shares_within_0.3_eV_of_the_valence_band_top_percent": {"O 2p": 65, "Tl 6s": 31, "Se 4p": 1, "the rest": 2}, "shares_within_0.3_eV_of_the_conduction_band_bottom_percent": {"O 2p": 28, "Y 4d": 21, "Tl 6p": 12, "Se 4p": 1, "the rest": 38}, "shares_of_the_highest_filled_state_percent": {"O 2p": 63, "Tl 6s": 35, "the rest": 2}, "shares_of_the_lowest_empty_state_percent": {"O 2p": 26, "Y 4d": 25, "Tl 6p": 14, "the rest": 35}}, "structure": {"cell": {"a": 9.006, "b": 5.752, "c": 8.436, "beta": 93.39}, "sites": [["Tl", "2a", 0, 0, 0], ["Y", "2c", 0, 0, 0.5], ["Se", "4i", 0.3702, 0, 0.7185], ["O", "4i", 0.2402, 0, 0.5728], ["O", "4i", 0.3078, 0, 0.894], ["O", "8j", 0.0254, 0.2676, 0.307]], "relaxed_in": "r²SCAN", "starting_structure": "a calculated one from the Alexandria database"}, "ground_state": {"method": "r²SCAN", "program": "our DFT code", "energy_above_hull_meV_per_atom": 0, "magnetic_order": "none"}, "run_times": {"this_property": ["Our DFT code, r²SCAN single point with density of states (12 atoms, 75 k-points, 1,008-point k-mesh for the density of states): 17 s on 16 vCPUs (Intel Xeon)."]}}